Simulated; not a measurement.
{"formula": "Y3CO2", "space_group": "Immm", "property": "relaxed structure and formation energy", "method": {"name": "r²SCAN", "program": "dft", "known_error": "On oxides and halides in our tests, it missed measured formation enthalpies by 0.07 eV per atom and volumes by 1% on average. Its competing phases and elements may have used one too. Put on one zero, their energies agreed within 0.13 meV per atom in nine of ten, but about one magnetic run in fifty ended in another state."}, "notes": ["A learned potential took the relaxation's first steps, and DFT finished it. No distortion of lower symmetry was looked for, except any that an order of spins or orbitals brings, so the crystal may be unstable against one.", "The hull is built from a list of measured and predicted phases of these elements, in the same method. Most of those were relaxed by a learned potential and then loosely by DFT, which in a few left the potential's cell as it was.", "In our tests the cohesive energies of 22 transition metals missed by 0.4 eV per atom on average, and a compound carries its elements' errors in proportion.", "The states at the Fermi level are averaged over about 0.1 eV.", "A label such as Y1 counts that element's sites, in the structure's order.", "The formation energy is relative to hcp Y (ferromagnetic in r²SCAN, unlike the real metal; the moments lower that metal by about 40 meV per Y atom), graphite and O₂ molecules.", "Our list of phases has no other structure of this formula, so none was compared."], "structure": {"cell": {"a": 3.484, "b": 4.886, "c": 10.382}, "sites": [["Y", "2a", 0, 0, 0], ["Y", "4i", 0, 0, 0.3373], ["C", "2d", 0.5, 0, 0.5], ["O", "4j", 0.5, 0, 0.1648]], "relaxed_in": "r²SCAN", "before_relaxation": {"source": "a calculated one from the Alexandria database", "space_group": "Immm", "cell": {"a": 3.504, "b": 4.921, "c": 10.435}, "sites": [["Y", "2a", 0, 0, 0], ["Y", "4i", 0, 0, 0.3377], ["C", "2d", 0.5, 0, 0.5], ["O", "4j", 0.5, 0, 0.1642]]}}, "values": {"formation_energy_eV_per_atom": -2.398, "energy_above_hull_meV_per_atom": 0, "cohesive_energy_eV_per_atom": 6.67, "band_gap_eV": 0.0, "states_at_fermi_level_per_eV_per_atom": 0.2, "unenhanced_sommerfeld_coefficient_mJ_per_K2_per_mol_of_atoms": 0.47, "density_g_per_cm3": 5.84, "volume_Å3_per_atom": 14.73, "magnetic_order": "none", "dimensions_of_bonding": 3, "is_polar": false, "nearest_neighbours_Å": {"Y–C": 2.43, "Y–O": 2.44}, "neighbours": {"Y1": "4 O at 2.44 Å and 2 C at 2.44 Å [YO₄C₂ octahedron]", "Y2": "2 C at 2.43 Å and 4 O (2 at 2.44 and 2 at 2.50 Å) [YC₂O₄ octahedron]", "C": "6 Y (4 at 2.43 and 2 at 2.44 Å)", "O": "6 Y (4 at 2.44 and 2 at 2.50 Å)"}, "shortest_distances_of_other_pairs_Å": {"Y–Y": 3.38}, "lowest_mixture_of_other_formulas": [{"formula": "Y2CO", "space_group": "C2/c", "share_of_atoms": 0.667, "formation_energy_eV_per_atom": -1.955, "structure_is_from": "Alexandria"}, {"formula": "Y2O3", "space_group": "Ia-3", "share_of_atoms": 0.278, "formation_energy_eV_per_atom": -3.871, "structure_is_from": "the Materials Project"}, {"formula": "Y", "share_of_atoms": 0.056}], "energy_above_that_mixture_meV_per_atom": -19}, "notes_on_the_results": {"notes": ["Through its 2 C and 4 O, each Y shares edges with 12 Y, and corners with 6 Y (Y–C/O–Y 179 to 180°).", "The relaxed crystal is itself among the listed phases, one from Alexandria.", "No lower state came from starting with parallel spins."]}, "run_times": {"relaxation_and_ground_state": ["The learned potential PET-MAD, first guess at the structure, which DFT may not use (6 atoms): 13 s on 4 vCPUs (AMD EPYC).", "r²SCAN single point, 5 runs (6 atoms): from 6 s (360 k-points, light settings) to 12 s (960 k-points) on 4 vCPUs (AMD EPYC), summing to 43 s.", "r²SCAN relaxation (6 atoms, 432 k-points, 5 steps): 13 s on 4 vCPUs (AMD EPYC).", "r²SCAN relaxation (6 atoms, 960 k-points, 4 steps): 9 s on 16 vCPUs (AMD EPYC).", "r²SCAN single point with band energies (6 atoms, 480 k-points, bands at 408 k-points): 9 s on 16 vCPUs (AMD EPYC).", "Together these used 9.4 vCPU-minutes."]}}